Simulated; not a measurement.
{"formula": "FeCo3", "space_group": "P4/mmm", "property": "magnetic ground state among collinear orders", "method": {"name": "r²SCAN", "program": "dft", "known_error": "On metals of V to Ni other than oxides and halides in our tests, it told rightly whether a magnet has a net moment or is an antiferromagnet in 82 of 96, made strong magnets' net moments 14% too large on average, and gave moments to 13 of 22 that have no magnetic order. Its competing phases and elements may have used one too. Put on one zero, their energies agreed within 0.13 meV per atom in nine of ten, but about one magnetic run in fifty ended in another state."}, "notes": ["The moments are spins alone, and a site's is that within a sphere whose radius is about 0.4 of its atom's shortest bond.", "A label such as Co1 counts that element's sites, in the structure's order.", "Moments that are too large can reverse the polarisation's sign, as they do in iron.", "r²SCAN puts the magnetic metals Cr, Fe and Co too low in energy beside many of their compounds, so one that has been made can seem unstable, most of all where that element is among its competing phases.", "In our tests r²SCAN made most magnetic metals' net moments too large, a few by over half. A weak moment can be several times too large, and even a large one may not be real."], "caution": "Some of these results are doubtful; see the notes after them.", "values": {"magnetic_order": "ferromagnetic", "kind_of_order_is_decided_in_this_method": true, "net_moment_μB_per_formula_unit": 8.56, "magnetisation_T": 2.23, "site_moments_μB": {"Fe": 3.02, "Co1": 1.92, "Co2": 2.08, "Co3": 2.04, "Co4": 1.97}, "spin_polarisation_at_fermi_level_percent": -58, "list_of_orders": [{"order": "parallel spins", "energy_meV_per_magnetic_atom": 0}, {"order": "parallel spins on Fe, Co1, Co3 and Co4 with Co2 opposed", "energy_meV_per_magnetic_atom": 143}, {"order": "spins opposed in none of the Co2–Co3 pairs at 2.42 Å, none of the Co4–Fe pairs at 2.44 Å, all of the Co3–Co4 pairs at 2.45 Å and none of the Co1–Fe pairs at 2.45 Å", "energy_meV_per_magnetic_atom": 165}, {"order": "spins opposed in all of the Co2–Co3 pairs at 2.42 Å, none of the Co4–Fe pairs at 2.44 Å, all of the Co3–Co4 pairs at 2.45 Å and none of the Co1–Fe pairs at 2.45 Å", "energy_meV_per_magnetic_atom": 292}]}, "structure": {"cell": {"a": 2.817, "c": 11.271}, "sites": [["Fe", "2g", 0, 0, 0.1269], ["Co", "1c", 0.5, 0.5, 0], ["Co", "1d", 0.5, 0.5, 0.5], ["Co", "2g", 0, 0, 0.3781], ["Co", "2h", 0.5, 0.5, 0.2515]], "relaxed_in": "r²SCAN", "starting_structure": "a calculated one from the Alexandria database"}, "ground_state": {"method": "r²SCAN", "program": "dft", "energy_above_hull_meV_per_atom": 1}, "notes_on_the_results": {"notes": ["By their coarse meshes of k-points, the list's energies can be several meV off.", "The polarisation is averaged over about 0.1 eV, and is negative since it favours the minority spin.", "This is the lowest state found from 40 collinear starts. The list's distances and energies, per Fe or Co atom, are from rougher runs with fewer k-points, on the structure relaxed from parallel spins. With the two compared states relaxed and with the full k-points, the best other state lies 159 meV per Fe or Co atom higher. The list leaves out further states, from +182 up."]}}